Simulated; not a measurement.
{"formula": "KN3", "space_group": "I4/mcm", "property": "relaxed structure and ground state", "method": {"name": "r²SCAN", "program": "dft", "in_general": "The crystal is relaxed with density functional theory in a plane-wave PAW code, using r²SCAN, a meta-GGA functional, with spin. DFT starts from a learned potential's guess (PET-MAD or PET-OMat) where that lies near the starting structure, and from the starting structure too where the guess goes far. A few collinear magnetic orders are tried wherever a moment survives, and the relaxation keeps the starting symmetry unless such an order lowers it. All this is at 0 K, for perfectly ordered crystals, without zero-point energy, spin–orbit coupling, a Hubbard U or long-range dispersion forces.", "caveats": ["r²SCAN makes azides too stable beside N₂. In our tests without dispersion, 11 metal azides all came out below their measured formation enthalpies (Gray and Waddington, 1956, Proc. R. Soc. Lond. A 235, 106), by 0.5 to 1.1 eV for each N₃ group. So an azide can seem stable though the real one would release energy by giving off N₂."]}, "notes": ["r²SCAN makes azides too stable beside N₂. In our tests without dispersion, 11 metal azides all came out below their measured formation enthalpies (Gray and Waddington, 1956, Proc. R. Soc. Lond. A 235, 106), by 0.5 to 1.1 eV for each N₃ group. So an azide can seem stable though the real one would release energy by giving off N₂."], "structure": {"cell": {"a": 6.101, "c": 7.015}, "sites": [["K", "4a", 0, 0, 0.25], ["N", "4d", 0, 0.5, 0], ["N", "8h", 0.1363, 0.6363, 0]], "relaxed_in": "r²SCAN", "starting_structure": "a measured one from the Crystallography Open Database", "before_relaxation": {"space_group": "I4/mcm", "cell": {"a": 6.094, "c": 7.056}, "sites": [["K", "4a", 0, 0, 0.25], ["N", "4d", 0, 0.5, 0], ["N", "8h", 0.133, 0.633, 0]]}}, "values": {"volume_Å3_per_atom": 16.32, "density_g_per_cm3": 2.06, "formation_energy_eV_per_atom": -0.191, "cohesive_energy_eV_per_atom": 4.0, "band_gap_eV": 4.68, "least_direct_gap_eV": 4.68, "magnetic_order": "none"}, "measured": ["Measured at an unlisted temperature: a = 6.094 Å and c = 7.056 Å (Frevel, Journal of the American Chemical Society, 1936; COD 1010391). Cells that old were often given in kX units, and so may be 0.2% too short. The relaxed volume is 0.3% smaller. In the measured cell, the relaxed fractional coordinates put every atom within 0.03 Å of its measured place."], "notes_on_the_results": {"notes": ["Relaxed KN₃: space group I4/mcm, 8 atoms in the primitive cell, 16.32 Å³ per atom, 2.06 g/cm³", "Neighbours: K has 8 N at 2.95 Å [KN₈ square antiprism; 8 more N at 3.52 Å]. N1 has 2 N at 1.18 Å (180° apart). N2 has 1 N at 1.18 Å and 4 K at 2.95 Å. The shortest K–K distance is 3.51 Å.", "Formation energy: −0.191 eV per atom, from bcc K (space group Im-3m) and N₂ molecules.", "Magnetism: no moments survive from a start with parallel spins.", "Band gap (r²SCAN): 4.68 eV, direct, at the zone-boundary point k = (0, 0, 1). Here k is in the reciprocal axes of the conventional cell."]}, "run_times": {"this_calculation": ["r²SCAN single point, 2 runs (8 atoms): 5 s (4×4×4 k-mesh, spin-polarised) and 5 s (7×7×7 k-mesh) on 4 vCPUs (AMD EPYC).", "r²SCAN relaxation (8 atoms, 4×4×4 k-mesh, 4 steps): 9 s on 4 vCPUs (AMD EPYC).", "r²SCAN single point with band energies, 2 runs (8 atoms, 4×4×4 k-mesh): 3 s (bands at 57 k-points) and 3 s (bands at 13 k-points) on 4 vCPUs (AMD EPYC).", "Together these used 1.7 vCPU-minutes."]}}